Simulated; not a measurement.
{"formula": "K3H2Br", "space_group": "P-3m1", "property": "band gap", "method": {"name": "HSE06, without phonons or spin–orbit coupling, but for the values that name the coupling", "program": "dft"}, "structure": {"cell": {"a": 4.216, "c": 10.39}, "sites": [["K", "1a", 0, 0, 0], ["K", "2d", "1/3", "2/3", 0.3006], ["H", "2d", "1/3", "2/3", 0.8499], ["Br", "1b", 0, 0, 0.5]], "relaxed_in": "r²SCAN+rVV10", "starting_structure": "a calculated one from the Open Quantum Materials Database"}, "values": {"band_gap_eV": 4.79, "gap_type": "indirect", "valence_top_at": "K", "conduction_bottom_at": "Γ", "least_direct_gap_eV": 4.86, "least_direct_gap_at": "M", "band_gap_with_spin_orbit_eV": 4.79}, "ground_state": {"method": "r²SCAN+rVV10", "program": "dft", "energy_above_hull_meV_per_atom": 26, "band_gap_eV": 4.13, "magnetic_order": "none"}, "notes_on_the_results": {"notes": ["Spin–orbit coupling doesn't change the gap in r²SCAN on this structure, and so is taken not to change HSE06's."], "on_the_method": {"known_error": "In our tests on ten ionic halides to which it gave 4 to 6 eV, HSE06 was 1.1 to 2.6 eV narrower than the measured band gap."}}, "run_times": {"this_property": ["HSE06 single point with band energies (6 atoms, 50 k-points, bands at 4 k-points): 10 s on 16 vCPUs (Intel Xeon).", "r²SCAN single point, 2 runs (6 atoms): 4 s (72 k-points) and 8 s (243 k-points) on 4 vCPUs (Intel Xeon).", "r²SCAN single point with band energies, 2 runs (6 atoms, 72 k-points): 11 s (bands at 39 k-points) and 12 s (bands at 58 k-points) on 4 vCPUs (Intel Xeon).", "r²SCAN+SOC single point with band energies (6 atoms, 72 k-points, with a search for the band edges over many further k-points): 4 s on 16 vCPUs (Intel Xeon).", "Together these used 6.1 vCPU-minutes.", "Of these, the runs added for a study of the band edges with spin–orbit coupling (methods run: r²SCAN, r²SCAN+SOC) used 3.4 vCPU-minutes.", "A calculation may also rest on runs that weren't added for it."]}}